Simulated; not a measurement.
{"formula": "SrBi2ZrO6", "space_group": "R3", "property": "refractive index and optical absorption", "method": {"name": "r²SCAN with spin–orbit coupling, by independent particles, with the shift that would give HSE06's gap without the coupling, and without excitons, local fields or phonons", "program": "dft", "known_error": "In our tests it missed 15 measured gaps of compounds of Tl, Pb or Bi by 0.4 eV on average, mostly too low, and eight refractive indices were 4% too high."}, "notes": ["Each transition is smeared by 0.1 eV, which limits how well an onset is placed.", "The remaining notes are on the crystal's structure and ground state.", "With spin–orbit coupling a gap in r²SCAN is usually too narrow, so it needn't be nearer the real one than the gap without."], "caution": "The crystal's structure or ground state is in some doubt; see the notes after the results.", "structure": {"cell": {"a": 6.033, "c": 15.103}, "sites": [["Bi", "3a", 0, 0, 0], ["Bi", "3a", 0, 0, 0.4985], ["Sr", "3a", 0, 0, 0.7202], ["Zr", "3a", 0, 0, 0.2084], ["O", "9b", 0.0729, 0.4113, 0.7704], ["O", "9b", 0.0745, 0.7333, 0.264]], "relaxed_in": "r²SCAN", "starting_structure": "a guess, made by putting other elements into a known structure and scaling its cell"}, "values": {"refractive_index_at_long_wavelengths": 2.27, "electronic_permittivity": 5.14, "refractive_index_at_589_nm": 2.38, "refractive_index_at_589_nm_by_polarisation": {"across c": 2.41, "along c": 2.32}, "birefringence_at_long_wavelengths": 0.071, "birefringence_at_589_nm": 0.093, "abbe_number": 15, "onset_of_direct_absorption_at_1_per_μm_eV": 3.58, "onset_above_band_gap_eV": 0.03, "onset_of_direct_absorption_at_10_per_μm_eV": 3.66, "direct_absorption_at_589_nm_per_μm": 0, "efficiency_of_an_ideal_solar_cell_0.5_μm_thick_by_direct_absorption_percent": 0.9}, "ground_state": {"method": "r²SCAN", "program": "dft", "energy_above_hull_meV_per_atom": 92, "magnetic_order": "none"}, "notes_on_the_results": {"notes": ["Every transition is moved up by 0.68 eV, which without the coupling would make the least direct gap 4.29 eV, as in HSE06. The coupling narrows r²SCAN's least direct gap by 0.70 eV, to 2.90 eV, which the shift makes 3.58 eV. It narrows r²SCAN's band gap by 0.66 eV, and the same change turns the 4.22 eV in HSE06 into 3.55 eV.", "Up to 11 eV, the mean ε₂, smoothed, has peaks of 7.2 at 5.9 eV and 6.2 at 7.2 eV.", "Without the coupling, by the same functional and shift, absorption would reach 1 per μm at 4.29 eV, which is 0.07 eV above its band gap of 4.22 eV; the index at 589 nm would be 2.30; the Abbe number would be 20.0; a film's efficiency would be 0.0%.", "The remaining notes are on the crystal's structure and ground state.", "The crystal's relaxation moved far from the starting structure.", "Without spin–orbit coupling, a wide gap in r²SCAN of an oxide of Bi is typically within about 10% of the measured edge of absorption."]}, "run_times": {"this_property": ["r²SCAN single point (10 atoms, 4×4×4 k-mesh): 8 s on 4 vCPUs (AMD EPYC).", "HSE06 single point with band energies (10 atoms, 3×3×3 k-mesh, bands at 5 k-points): 18 s on 16 vCPUs (AMD EPYC).", "r²SCAN+SOC single point with band energies (10 atoms, 4×4×4 k-mesh, with a search for the band edges over many further k-points): 11 s on 16 vCPUs (AMD EPYC).", "r²SCAN+SOC single point with independent-particle optics (10 atoms, 4×4×4 k-mesh, 16×16×16 k-mesh for the optics, 88 empty bands): 21 min on 16 vCPUs (AMD EPYC).", "r²SCAN single point with independent-particle optics (10 atoms, 4×4×4 k-mesh, 16×16×16 k-mesh for the optics, 44 empty bands): 2.4 min on 16 vCPUs (AMD EPYC).", "r²SCAN single point with independent-particle optics (10 atoms, 5×5×5 k-mesh, 44 empty bands): 5.8 min on 4 vCPUs (AMD EPYC).", "Together these used 6.7 vCPU-hours."]}}